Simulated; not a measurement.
{"formula": "N3SO2F", "space_group": "Cc", "property": "orbital make-up of the electronic states", "method": {"name": "r²SCAN+rVV10, with Löwdin's projections of the states", "program": "our DFT code", "known_error": "In our tests on 61 crystals, our DFT code and VASP agreed within 0.05 eV on a centre and 1 point on a share nine times in ten, but another choice of orbitals often changes a share by 10 to 60% of itself, and typically moves a centre by 0.1 eV, or by 0.3 for an early metal's d and 0.7 for a metal's p."}, "notes": ["Our DFT code projects the states on free atoms' orbitals, made orthogonal by Löwdin's method, and our own script averages over energy, so counts and shares are approximate.", "A shell's centre is the mean energy of the middle 80% of its filled states, over all its element's atoms, and its marks are the means around their 10% and 90% points. Its count includes its share of the bonds, so a formally empty shell has one too.", "Energies are from the valence-band top, and states are counted down to −12 eV. A shell may have gaps between its marks, so its centre is a mean and needn't be a level. Weight in a distant band can pull a mark far out, and the centre too.", "The shares of the highest filled and the lowest empty state are means over any states that are degenerate with them. Those within 0.3 eV can differ, since a flatter band nearby can outweigh that state.", "The rest of the states lies in shells that aren't named, such as most elements' outer s, or in no orbital, as between the atoms.", "The remaining notes are on the crystal's structure and ground state.", "In a crystal of molecules, the gap in r²SCAN+rVV10 was typically 35 to 45% narrower than by G₀W₀ in our tests."], "caution": "Some of these results are doubtful; see the notes after them.", "structure": {"cell": {"a": 6.868, "b": 13.221, "c": 4.907, "beta": 121.28}, "sites": [["N", "4a", 0, 0.0904, 0], ["N", "4a", 0.1607, 0.1296, 0.0546], ["N", "4a", 0.3321, 0.1823, 0.131], ["S", "4a", 0.4863, 0.145, 0.9789], ["O", "4a", 0.089, 0.2667, 0.4465], ["O", "4a", 0.3727, 0.0724, 0.7324], ["F", "4a", 0.1799, 0.4124, 0.7738]], "relaxed_in": "r²SCAN+rVV10", "starting_structure": "a measured one from the Crystallography Open Database"}, "values": {"filled_shells": {"N 2p": {"electrons_per_atom": 3.1, "centre_eV": -4.19, "lower_mark_eV": -8.4, "upper_mark_eV": -0.2}, "S 3p": {"electrons_per_atom": 1.5, "centre_eV": -6.97, "lower_mark_eV": -11.9, "upper_mark_eV": -2.6}, "O 2p": {"electrons_per_atom": 4.7, "centre_eV": -2.62, "lower_mark_eV": -6.1, "upper_mark_eV": -0.8}, "F 2p": {"electrons_per_atom": 5.4, "centre_eV": -5.0, "lower_mark_eV": -8.7, "upper_mark_eV": -2.4}}, "shares_within_0.3_eV_of_the_valence_band_top_percent": {"N 2p": 81, "O 2p": 13, "F 2p": 3, "the rest": 2}, "shares_within_0.3_eV_of_the_conduction_band_bottom_percent": {"N 2p": 81, "O 2p": 4, "S 3p": 3, "F 2p": 1, "the rest": 12}, "shares_of_the_highest_filled_state_percent": {"N 2p": 80, "O 2p": 14, "F 2p": 4, "S 3p": 1, "the rest": 2}, "shares_of_the_lowest_empty_state_percent": {"N 2p": 81, "O 2p": 3, "S 3p": 2, "F 2p": 1, "the rest": 12}}, "ground_state": {"method": "r²SCAN+rVV10", "program": "our DFT code", "energy_above_hull_meV_per_atom": 343, "magnetic_order": "none"}, "notes_on_the_results": {"notes": ["What a shell has below the lowest energy that is counted, as in the 2s bands of N, O and F, is left out, so its count can be short. That limit may run through a band here, so the marks and centres of S 3p may depend on it.", "The remaining notes are on the crystal's structure and ground state.", "Its volume ends 6% smaller than in the measured structure from which it began. The calculation leaves out thermal and zero-point expansion."]}, "run_times": {"this_property": ["Our DFT code, r²SCAN+rVV10 single point with density of states (14 atoms, 6×6×6 k-mesh, 13×13×13 k-mesh for the density of states): 1.8 min on 16 vCPUs (Intel Xeon)."]}}